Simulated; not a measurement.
{"material": "HfO2 with Si on 6.25% of the cation sites, with the dopants filling adjacent cation planes in turn, normal to the polar phase's b axis, stress-free", "series": ["HfO2 with 2 Si on cation sites, in a cell of 32 formula units, stress-free: the dopants' arrangement changes", "HfO2 with 2 X on cation sites, in a cell of 32 formula units, with the dopants filling adjacent cation planes in turn, normal to the polar phase's b axis, stress-free: the element X changes", "HfO2 with n Si on cation sites, in a cell of 32 formula units, with the dopants filling adjacent cation planes in turn, normal to the polar phase's b axis, stress-free: the number n changes"], "method": "Plane-wave PAW DFT in our DFT code, with static nuclei, in a neutral periodic cell of 32 formula units, Hf30Si2O64. Structures were searched with the learned potential PET-MAD, which also proposed the steps, and relaxed on r²SCAN+rVV10's forces at the k-point (¼, ¼, ¼). Values in r²SCAN, PBEsol and LDA are each relaxed again in that functional, on its own lattice, and HSE06's are single points on the r²SCAN+rVV10 structures. Energies, gaps and charges are taken on four k-points that include Γ, after a search for lower electronic states, which also tries spin in the main method, and in the others if the gap is narrow. A gap is between the last filled and the first empty level there, a defect's included. The smooth cutoff is centred at 570 eV, or 510 eV in HSE06. The cell's edges are free and its angles held, but for the monoclinic phase's own. The polar phase's long axis is a, its polar and spacer layers alternate along b, and its polar axis is c. Space groups are those of the pure oxides. Each phase was tested for a plateau by relaxing its atoms further, towards 0.001 eV/Å, and then its cell if they moved, and any fall of over 0.5 meV per formula unit was kept. Coordinations are Hoppe's effective ones, with their weighted bond lengths. The search for the tetragonal phase leans against forms in which Hf and Zr lose their eighth bond, and of two searches for a sevenfold phase, one that keeps it whole is preferred to one that half collapses. Two cells' levels are lined up by the mean electrostatic potential at their O atoms. There is no vibrational, surface or interface energy.", "known_errors": ["The checks against measurements give mean differences, for r²SCAN+rVV10 unless another method is named. Our marks were set beforehand. A value's is in brackets, and changes between compositions or stresses have to be within 50% of their size, with 80% going the right way.", "The polar phase's lattice constants, against measured ones of HfO2 with Ce, Y or Zr and of ZrO2: 0.6% off on 16 values (mark 1%). This met our marks.", "The HSE06 gap, against a film of Hf0.5Zr0.5O2: 6% too high on 1 value (mark 10%). This met our marks.", "The tetragonal phase's energy over the monoclinic's at 0 K, against the heats of that change in hot HfO2 and ZrO2: 28% too high on 2 values (mark 30%); the change is 98% off. This missed our marks.", "Whether the dopants with which one lab found a high remanent polarisation (Y, La, Sr, Ba, Nd, Sm and Er) favour polar over monoclinic HfO2, at 6.25%, more than those with a low one (Al, Ga, In, Mg, Co and Ni): 42 of 42 pairs go the right way. This met our marks. The order within either group wasn't tested.", "Which way HfO2's phases move with more Y, Sr, Ba, Mg or Ce, against experiment: 5 of 6 go the right way. This met our marks. The wrong one is Mg's.", "Other dopants weren't checked, nor the effects of vacancies or strain.", "VASP's r²SCAN+rVV10 differs by 6% on 23 energies (of 36 meV per formula unit on average).", "In undoped crystals, on 33 energies (of 47 meV per formula unit on average), the differences from the RPA are 6% for r²SCAN+rVV10, 33% for r²SCAN, 13% for PBEsol, 35% for LDA and 50% for HSE06.", "A doped cell's stress-free phases are searched twice, the second time harder. So a lower form may remain.", "Another quasi-random arrangement of the dopants changed 84 energies between phases by 24% on average, and 28 meV per formula unit at most."], "energy_over_the_polar_phase_meV_per_formula_unit": {"monoclinic (P2₁/c)": {"r²SCAN+rVV10": -39.9, "r²SCAN": -28.3, "PBEsol": -56.0, "LDA": -46.3, "HSE06": -64.0, "methods_agree_on_the_sign": "yes"}, "antipolar orthorhombic (Pbca)": {"r²SCAN+rVV10": 12.0, "r²SCAN": 46.6, "PBEsol": 12.5, "LDA": 7.3, "HSE06": 24.2, "methods_agree_on_the_sign": "yes"}, "tetragonal (P4₂/nmc)": {"r²SCAN+rVV10": -34.9, "r²SCAN": -9.5, "PBEsol": -27.2, "LDA": -39.5, "HSE06": -32.5, "methods_agree_on_the_sign": "yes"}, "non-polar orthorhombic (Pbcn)": {"r²SCAN+rVV10": 33.3, "r²SCAN": 27.5, "PBEsol": 30.1, "LDA": 75.6, "HSE06": -17.9, "methods_agree_on_the_sign": "no"}}, "lowest_of_these": {"r²SCAN+rVV10": "monoclinic", "r²SCAN": "monoclinic", "PBEsol": "monoclinic", "LDA": "monoclinic", "HSE06": "monoclinic"}, "changes": {"from": "HfO2 with Si on 6.25% of the cation sites, stress-free", "the polar phase's own energy, in meV per formula unit": {"r²SCAN+rVV10": -8.0, "r²SCAN": -34.8, "PBEsol": -5.5, "LDA": -5.9, "HSE06": -8.6, "methods_agree_on_the_sign": "yes"}, "the monoclinic (P2₁/c) phase's energy over the polar phase's, in meV per formula unit": {"r²SCAN+rVV10": 1.5, "r²SCAN": 29.6, "PBEsol": -2.8, "LDA": -3.2, "HSE06": 3.7, "methods_agree_on_the_sign": "no"}, "the antipolar orthorhombic (Pbca) phase's energy over the polar phase's, in meV per formula unit": {"r²SCAN+rVV10": 0.3, "r²SCAN": 26.7, "PBEsol": -1.9, "LDA": -1.5, "HSE06": 0.6, "methods_agree_on_the_sign": "too close to tell"}, "the tetragonal (P4₂/nmc) phase's energy over the polar phase's, in meV per formula unit": {"r²SCAN+rVV10": -21.6, "r²SCAN": 2.2, "PBEsol": -21.8, "LDA": -29.2, "HSE06": -18.3, "methods_agree_on_the_sign": "no", "note": "In the other case the tetragonal cell has lost many of its eighth bonds."}, "the non-polar orthorhombic (Pbcn) phase's energy over the polar phase's, in meV per formula unit": {"r²SCAN+rVV10": 9.3, "r²SCAN": 34.6, "PBEsol": 6.4, "HSE06": 6.7, "methods_agree_on_the_sign": "yes among these, but there is no value in LDA", "note": "The other case's record lists a doubt on this."}, "the polar phase's gap, in eV": {"r²SCAN+rVV10": 0.03, "r²SCAN": 0.08, "PBEsol": 0.03, "LDA": 0.04, "HSE06": 0.03, "methods_agree_on_the_sign": "too close to tell"}, "the polar phase's last filled and first empty levels, in eV": {"HSE06": [0.03, 0.07]}}, "phases": {"polar orthorhombic (Pca2₁)": {"search": "PET-MAD relaxed 43 starts, of which 17 kept this phase, and r²SCAN+rVV10 refined 2.", "r²SCAN+rVV10": {"a_b_c_A": [5.253, 4.994, 5.026], "volume_per_cation_site_A3": 32.97, "by_element": {"Si": {"coordination": 4.7, "bond_A": 1.758, "bader_charge_e": 3.29}, "Hf": {"coordination": 6.5, "bond_A": 2.118, "bader_charge_e": 2.73}, "O": {"coordination": 3.1, "bond_A": 2.071, "bader_charge_e": -1.38}}, "mean_anion_shifts_from_fluorite_A": {"tetragonal_along_a": 0.384, "polar_along_c": 0.225, "antipolar_along_c": 0.24}, "rms_shift_from_the_pure_phase_A": 0.19}, "r²SCAN": {"a_b_c_A": [5.256, 5.029, 5.051]}, "PBEsol": {"a_b_c_A": [5.25, 4.993, 5.025]}, "LDA": {"a_b_c_A": [5.195, 4.955, 4.982]}, "gap_eV": {"r²SCAN+rVV10": 4.94, "r²SCAN": 5.02, "PBEsol": 4.36, "LDA": 4.33, "HSE06": 6.12}}, "monoclinic (P2₁/c)": {"search": "PET-MAD relaxed 51 starts, of which 51 kept this phase, and r²SCAN+rVV10 refined 2.", "r²SCAN+rVV10": {"a_b_c_A": [5.32, 5.079, 5.104], "angles_deg": [90.0, 90.0, 99.2], "volume_per_cation_site_A3": 34.04, "by_element": {"Si": {"coordination": 4.9, "bond_A": 1.773, "bader_charge_e": 3.29}, "Hf": {"coordination": 6.5, "bond_A": 2.113, "bader_charge_e": 2.72}, "O": {"coordination": 3.1, "bond_A": 2.074, "bader_charge_e": -1.38}}}, "r²SCAN": {"a_b_c_A": [5.334, 5.092, 5.118], "angles_deg": [90.0, 90.0, 99.3]}, "PBEsol": {"a_b_c_A": [5.308, 5.077, 5.12], "angles_deg": [90.0, 90.0, 99.5]}, "LDA": {"a_b_c_A": [5.255, 5.032, 5.081], "angles_deg": [90.0, 90.0, 99.5]}, "gap_eV": {"r²SCAN+rVV10": 4.69, "r²SCAN": 4.69, "PBEsol": 3.99, "LDA": 3.9, "HSE06": 5.83}, "last_filled_and_first_empty_levels'_shifts_from_the_polar_phase_eV": {"HSE06": [0.06, -0.23]}}, "antipolar orthorhombic (Pbca)": {"search": "PET-MAD relaxed 51 starts, of which 51 kept this phase, and r²SCAN+rVV10 refined 2.", "r²SCAN+rVV10": {"a_b_c_A": [5.183, 4.978, 5.039], "volume_per_cation_site_A3": 32.51, "by_element": {"Si": {"coordination": 4.8, "bond_A": 1.766, "bader_charge_e": 3.28}, "Hf": {"coordination": 6.8, "bond_A": 2.129, "bader_charge_e": 2.73}, "O": {"coordination": 3.2, "bond_A": 2.086, "bader_charge_e": -1.38}}}, "r²SCAN": {"a_b_c_A": [5.193, 4.993, 5.055]}, "PBEsol": {"a_b_c_A": [5.183, 4.978, 5.038]}, "LDA": {"a_b_c_A": [5.142, 4.935, 4.991]}, "gap_eV": {"r²SCAN+rVV10": 4.65, "r²SCAN": 4.66, "PBEsol": 4.07, "LDA": 4.05, "HSE06": 5.79}, "last_filled_and_first_empty_levels'_shifts_from_the_polar_phase_eV": {"HSE06": [0.07, -0.26]}}, "tetragonal (P4₂/nmc)": {"search": "PET-MAD relaxed 51 starts, of which 51 kept this phase, and r²SCAN+rVV10 refined 3.", "r²SCAN+rVV10": {"a_b_c_A": [5.145, 5.029, 5.034], "volume_per_cation_site_A3": 32.57, "by_element": {"Si": {"coordination": 4.0, "bond_A": 1.666, "bader_charge_e": 3.31}, "Hf": {"coordination": 6.6, "bond_A": 2.134, "bader_charge_e": 2.74}, "O": {"coordination": 3.0, "bond_A": 2.07, "bader_charge_e": -1.39}}, "rms_shift_from_the_pure_phase_A": 0.19, "share_of_Hf_and_Zr_with_eight_bonds_of_those_that_vacancies_allow": 1}, "r²SCAN": {"a_b_c_A": [5.25, 5.043, 5.089]}, "PBEsol": {"a_b_c_A": [5.134, 5.03, 5.033]}, "LDA": {"a_b_c_A": [5.054, 5.0, 4.993]}, "gap_eV": {"r²SCAN+rVV10": 5.09, "r²SCAN": 5.14, "PBEsol": 4.45, "LDA": 4.29, "HSE06": 6.28}, "last_filled_and_first_empty_levels'_shifts_from_the_polar_phase_eV": {"HSE06": [-0.16, 0.0]}}, "non-polar orthorhombic (Pbcn)": {"search": "PET-MAD relaxed 51 starts, of which 51 kept this phase, and r²SCAN+rVV10 refined 2.", "r²SCAN+rVV10": {"a_b_c_A": [5.651, 4.865, 5.145], "volume_per_cation_site_A3": 35.36, "by_element": {"Si": {"coordination": 5.7, "bond_A": 1.825, "bader_charge_e": 3.31}, "Hf": {"coordination": 5.8, "bond_A": 2.078, "bader_charge_e": 2.74}, "O": {"coordination": 2.8, "bond_A": 2.05, "bader_charge_e": -1.39}}}, "r²SCAN": {"a_b_c_A": [5.685, 4.865, 5.164]}, "PBEsol": {"a_b_c_A": [5.656, 4.868, 5.144]}, "LDA": {"a_b_c_A": [5.568, 4.852, 5.087]}, "gap_eV": {"r²SCAN+rVV10": 4.96, "r²SCAN": 4.88, "PBEsol": 4.33, "LDA": 4.47, "HSE06": 6.12}, "last_filled_and_first_empty_levels'_shifts_from_the_polar_phase_eV": {"HSE06": [-0.24, -0.24]}}}, "r²SCAN+rVV10_structure_of_the_polar_phase": {"cell_A": [[10.506, 0.0, 0.0], [0.0, 9.989, 0.0], [0.0, 0.0, 10.053]], "fractional_positions": {"Si": "0.0225 0.9917 0.0022; 0.0225 0.9916 0.5022", "Hf": "0.9860 0.2357 0.2431; 0.9860 0.2357 0.7431; 0.0130 0.5075 0.9991; 0.0130 0.5075 0.4991; 0.9883 0.7526 0.2497; 0.9883 0.7526 0.7497; 0.2315 0.0074 0.2586; 0.2315 0.0073 0.7587; 0.2629 0.2454 0.0098; 0.2629 0.2454 0.5098; 0.2315 0.5106 0.2491; 0.2315 0.5106 0.7491; 0.2647 0.7418 0.0000; 0.2648 0.7418 0.5000; 0.5099 0.0118 0.0008; 0.5099 0.0118 0.5008; 0.4850 0.2481 0.2513; 0.4850 0.2481 0.7513; 0.5187 0.5090 0.9987; 0.5187 0.5090 0.4987; 0.4826 0.7404 0.2501; 0.4826 0.7404 0.7501; 0.7256 0.0037 0.2485; 0.7256 0.0037 0.7485; 0.7702 0.2391 0.9898; 0.7702 0.2391 0.4898; 0.7417 0.5071 0.2477; 0.7417 0.5071 0.7477; 0.7657 0.7482 0.0015; 0.7657 0.7482 0.5015", "O": "0.1504 0.1583 0.1533; 0.0875 0.1171 0.3992; 0.1504 0.1583 0.6534; 0.0875 0.1171 0.8992; 0.0719 0.4091 0.1697; 0.1788 0.4022 0.4204; 0.0719 0.4091 0.6697; 0.1788 0.4022 0.9204; 0.1349 0.6498 0.1272; 0.1122 0.6431 0.3762; 0.1349 0.6498 0.6272; 0.1122 0.6431 0.8762; 0.0664 0.9181 0.1518; 0.1678 0.9004 0.4241; 0.0664 0.9181 0.6518; 0.1678 0.9004 0.9241; 0.3895 0.1095 0.1308; 0.3528 0.1116 0.3810; 0.3895 0.1096 0.6308; 0.3529 0.1116 0.8810; 0.3252 0.3516 0.1755; 0.4319 0.3429 0.4299; 0.3252 0.3516 0.6755; 0.4319 0.3429 0.9299; 0.3869 0.6091 0.1232; 0.3637 0.6064 0.3748; 0.3869 0.6091 0.6232; 0.3637 0.6064 0.8748; 0.3140 0.8438 0.1768; 0.4252 0.8470 0.4229; 0.3140 0.8438 0.6768; 0.4252 0.8470 0.9229; 0.6419 0.1432 0.1209; 0.6036 0.1409 0.3735; 0.6419 0.1432 0.6209; 0.6037 0.1409 0.8735; 0.5743 0.4103 0.1757; 0.6827 0.4075 0.4205; 0.5743 0.4103 0.6757; 0.6827 0.4075 0.9205; 0.6404 0.6439 0.1237; 0.6147 0.6458 0.3740; 0.6404 0.6439 0.6237; 0.6147 0.6458 0.8740; 0.5633 0.9052 0.1725; 0.6776 0.9102 0.4266; 0.5633 0.9052 0.6725; 0.6776 0.9102 0.9266; 0.9130 0.1006 0.0826; 0.8430 0.1306 0.3358; 0.9130 0.1006 0.5826; 0.8431 0.1306 0.8359; 0.8276 0.3452 0.1596; 0.9291 0.3530 0.4093; 0.8276 0.3452 0.6596; 0.9291 0.3530 0.9093; 0.8905 0.6134 0.1257; 0.8653 0.6232 0.3742; 0.8905 0.6134 0.6257; 0.8653 0.6232 0.8742; 0.8196 0.8436 0.1789; 0.9332 0.8732 0.4262; 0.8196 0.8436 0.6789; 0.9332 0.8732 0.9262"}}, "notes_on_the_results": {"doubts": ["Of the Hf and Zr that could have eight bonds in the tetragonal cell, fewer keep them in r²SCAN (27%) than in r²SCAN+rVV10 (100%). So that cell has distorted there, and part of the difference between the functionals is one of structure."]}, "run_times": ["one phase's search with PET-MAD, and its r²SCAN+rVV10 relaxations in our DFT code, 10 runs (96 atoms): 186 to 537 s each on 8 vCPUs (AMD EPYC, Intel Xeon).", "tighter r²SCAN+rVV10 relaxations of the phases in our DFT code, 5 runs (96 atoms): 65 to 253 s each on 8 vCPUs (AMD EPYC, Intel Xeon).", "r²SCAN+rVV10 single points in our DFT code, with a search for lower electronic states and Bader charges (96 atoms): 1,885 s on 8 vCPUs (Intel Xeon).", "the phases, bands and saddle relaxed again in r²SCAN, in our DFT code, with steps from PET-MAD (96 atoms): 6,853 s on 8 vCPUs (Intel Xeon).", "tighter r²SCAN relaxations of the phases in our DFT code (96 atoms): 798 s on 8 vCPUs (Intel Xeon).", "r²SCAN single points in our DFT code, with a search for lower electronic states (96 atoms): 1,056 s on 8 vCPUs (Intel Xeon).", "the phases, bands and saddle relaxed again in PBEsol, in our DFT code, with steps from PET-MAD (96 atoms): 1,398 s on 8 vCPUs (Intel Xeon).", "tighter PBEsol relaxations of the phases in our DFT code (96 atoms): 619 s on 8 vCPUs (Intel Xeon).", "PBEsol single points in our DFT code, with a search for lower electronic states (96 atoms): 407 s on 8 vCPUs (Intel Xeon).", "the phases, bands and saddle relaxed again in LDA, in our DFT code, with steps from PET-MAD (96 atoms): 2,527 s on 8 vCPUs (Intel Xeon).", "tighter LDA relaxations of the phases in our DFT code (96 atoms): 221 s on 8 vCPUs (AMD EPYC).", "LDA single points in our DFT code, with a search for lower electronic states (96 atoms): 313 s on 8 vCPUs (Intel Xeon).", "HSE06 single points in our DFT code, with a search for lower electronic states (96 atoms): 4,639 s on 16 vCPUs (Intel Xeon).", "HSE06 single points in our DFT code, with a search for lower electronic states, 3 runs (96 atoms): 20 to 32 s each on one H100."]}